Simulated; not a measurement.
{"formula": "CrN", "space_group": "Fm-3m", "property": "the electronic and static permittivities, Born charges and optical vibrations at Γ", "method": {"name": "the dielectric response, starting from the crystal as relaxed in r²SCAN+rVV10", "program": "our DFT code", "run_in": "r²SCAN+U+rVV10, with PBEsol+U's ε∞", "as_run": ["In r²SCAN+rVV10 the gap is under 0.3 eV, so the crystal was relaxed again in r²SCAN+U+rVV10, with a U of 1 eV on Cr. Its cell is then 1.5% larger, and its gap on the k-mesh is 0.64 eV."], "in_general": "Perturbation theory gives the electronic permittivity and, except in most magnets, the Born charges. Where it can't take the ground state's functional, another stands in. Harmonic vibrations give the ions' part. Against measurements, r²SCAN's electronic permittivity was typically 5% off (HSE06's 2%), at worst 31% high or 66% low, and the top frequency 3%. Across 120 crystals, r²SCAN's static permittivity was typically 4% off below 20, and 21% above. Our DFT code gives the electrons' response and force constants. A repeat uses VASP. Our own scripts take slopes where runs give only forces or Berry phases, impose symmetry and sum rules, find the modes, and apply Gonze and Lee's formulas."}, "caution": "Some of these results are doubtful; see the notes after them.", "values": {"electronic_permittivity": "20.43 (in PBEsol+U, on the structure from r²SCAN+U+rVV10)", "static_permittivity": 46.9, "refractive_index": "4.52 (in PBEsol+U, on the structure from r²SCAN+U+rVV10)", "birefringence": "0 (in PBEsol+U, on the structure from r²SCAN+U+rVV10)", "lowest_optical_vibration_at_Γ_in_cm⁻¹": "410 (in r²SCAN+U+rVV10)", "highest_vibration_at_Γ_without_the_longitudinal_shift_in_cm⁻¹": "410 (in r²SCAN+U+rVV10)", "highest_vibration_at_Γ_with_the_longitudinal_shift_in_cm⁻¹": 622}, "structure": {"cell": {"a": 4.132}, "sites": [["Cr", "4a", 0, 0, 0], ["N", "4b", 0.5, 0.5, 0.5]], "relaxed_in": "r²SCAN+rVV10", "starting_structure": "a measured one from the Crystallography Open Database"}, "notes_on_the_results": {"notes": ["In r²SCAN+rVV10 the gap is under 0.3 eV, so the crystal was relaxed again in r²SCAN+U+rVV10, with a U of 1 eV on Cr. Its cell is then 1.5% larger, and its gap on the k-mesh is 0.64 eV.", "Our DFT code calculated the vibrations at Γ and the Born charges in r²SCAN+U+rVV10, from the forces and the Berry phases with atoms moved, for the relaxed crystal, in its magnetic order and averaged over that order's domains. Perturbation theory here doesn't take that functional with spin, so the electronic permittivity is PBEsol+U's, on the same structure. HSE06 gave no electronic permittivity. The response to a field didn't converge with the k-points of our usual mesh, and no finer one was run. So PBEsol stood in, with a U of 2.8 eV on Cr. In our tests PBEsol+U's value was 8 to 34% above HSE06's in seven magnets, so it doesn't compare well with another crystal's in HSE06.", "Electronic permittivity ε∞, with the ions held: 20.43. Well below the gap and above the vibrations, the mean gives a refractive index of 4.520.", "Born charges in e, as means over directions: Cr +4.23, N −4.23.", "Static permittivity, with the ions free and the cell held: 46.9. The ions' part comes from the vibration at 410 cm⁻¹, whose kinetic energy is 79% N and 21% Cr.", "Optical vibrations at Γ, without the longitudinal shift, in cm⁻¹: 410* (×3). Those marked * are infrared-active. With the field that a long polar wave brings, the highest frequency in any direction is 622 cm⁻¹.", "For comparison, the crystal was relaxed again and calculated wholly in PBEsol, with a U of 2.8 eV on Cr, without dispersion forces. Its volume there is 0.7% smaller. That gives a mean electronic permittivity of 20.28 and a static one of 51.8, with the lowest vibration at 396 cm⁻¹."], "on_the_method": {"caveats": ["Our DFT code calculated the vibrations at Γ and the Born charges in r²SCAN+U+rVV10, from the forces and the Berry phases with atoms moved, for the relaxed crystal, in its magnetic order and averaged over that order's domains. Perturbation theory here doesn't take that functional with spin, so the electronic permittivity is PBEsol+U's, on the same structure. HSE06 gave no electronic permittivity. The response to a field didn't converge with the k-points of our usual mesh, and no finer one was run. So PBEsol stood in, with a U of 2.8 eV on Cr. In our tests PBEsol+U's value was 8 to 34% above HSE06's in seven magnets, so it doesn't compare well with another crystal's in HSE06."]}}, "run_times": {"this_calculation": ["Our DFT code, r²SCAN+U+rVV10 single point, 3 runs (8 atoms, spin-polarised): from 10 s (120 k-points) to 51 s (640 k-points) on 4 vCPUs (Intel Xeon), summing to 1.7 min.", "Our DFT code, r²SCAN+U+rVV10 relaxation (8 atoms, 240 k-points, spin-polarised, 7 steps): 26 s on 16 vCPUs (Intel Xeon).", "Our DFT code, r²SCAN+U+rVV10 single point with band energies, 2 runs (8 atoms, 540 k-points, spin-polarised): 5 s (bands at 63 k-points) and 16 s (bands at 295 k-points) on 16 vCPUs (AMD EPYC).", "Our DFT code, r²SCAN+U+rVV10 single point with band energies (8 atoms, 540 k-points, bands at 20 k-points, spin-polarised): 19 s on 4 vCPUs (Intel Xeon).", "Our DFT code, r²SCAN+U+rVV10 finite-difference Γ-point phonons with their ground state (8 atoms, 320 k-points, spin-polarised): 2.3 min on 16 vCPUs (Intel Xeon).", "Our DFT code, r²SCAN+U+rVV10 single point with Berry-phase polarisation, 7 runs (8 atoms, 819 k-points, spin-polarised): 14 s to 2.0 min each on 16 vCPUs, summing to 5.5 min.", "Our DFT code, HSE06 single point (8 atoms, 108 k-points, spin-polarised): 39 s on 16 vCPUs (Intel Xeon).", "Our DFT code, HSE06 DFPT permittivity and Born charges with their ground state (8 atoms, 108 k-points, spin-polarised): 12 min on 16 vCPUs (AMD EPYC).", "Our DFT code, PBEsol+U single point, 21 runs (8 atoms, spin-polarised): from 3 s (80 k-points, light settings) to 25 s (640 k-points) on 4 vCPUs, summing to 2.5 min.", "Our DFT code, PBEsol+U search for the lowest filling of the orbitals, 3 runs (8 atoms, 32 k-points, spin-polarised, light settings): 1 to 3 s each on 4 vCPUs, summing to 7 s.", "Our DFT code, PBEsol+U single point with band energies, 2 runs (8 atoms, 540 k-points, spin-polarised): 7 s (bands at 295 k-points) and 9 s (bands at 301 k-points) on 16 vCPUs (AMD EPYC).", "Our DFT code, PBEsol+U single point with band energies, 5 runs (8 atoms, 540 k-points, spin-polarised): from 10 s (bands at 10 k-points) to 25 s (bands at 43 k-points) on 4 vCPUs, summing to 80 s.", "Our DFT code, PBEsol+U DFPT permittivity and Born charges with their ground state (8 atoms, 540 k-points, 6,048-point k-mesh for the field's response in a reduced basis, spin-polarised): 3.9 min on 32 vCPUs (AMD EPYC).", "Our DFT code, PBEsol+U relaxation (8 atoms, 240 k-points, spin-polarised, 7 steps): 76 s on 4 vCPUs (Intel Xeon).", "Our DFT code, PBEsol+U DFPT Γ-point phonons, permittivity and Born charges with their ground state (8 atoms, 540 k-points, 6,048-point k-mesh for the field's response in a reduced basis, spin-polarised): 9.8 min on 32 vCPUs (AMD EPYC).", "Together these used 13 vCPU-hours."]}}